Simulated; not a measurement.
{"formula": "TiTaCuAu", "space_group": "P4mm", "property": "Mössbauer parameters", "of": {"nucleus": "197Au"}, "method": {"name": "r²SCAN", "program": "dft", "known_error": "Those of linear gold(I) were 11 to 38% too small, and those of square-planar gold(III) up to 1.9 mm/s off, most of all where the measured one is near zero."}, "notes": ["Spin–orbit coupling is left out, which can move the gradients at and beside Ta and Au. In our tests it moved some heavy elements' by next to nothing, and Bi's in Bi₂Se₃ by over half.", "The line was fitted to shifts from −1.47 to +2.45 mm/s, so one outside that range may be further off."], "values": {"sites": {"Au": {"isomer_shift_mm_per_s": null, "quadrupole_splitting_mm_per_s": -1.69, "Vzz_1e21_V_per_m2": -15.9, "asymmetry": 0, "Vzz_axis": "along c (towards a neighbouring Ta)"}}}, "structure": {"cell": {"a": 3.229, "c": 6.046}, "sites": [["Ti", "1a", 0, 0, 0], ["Ta", "1b", 0.5, 0.5, 0.2832], ["Cu", "1a", 0, 0, 0.5135], ["Au", "1b", 0.5, 0.5, 0.7526]], "relaxed_in": "r²SCAN", "starting_structure": "a calculated one from the Alexandria database"}, "ground_state": {"method": "r²SCAN", "program": "dft", "energy_above_hull_meV_per_atom": 48, "magnetic_order": "none"}, "notes_on_the_results": {"notes": ["The parameters are for atoms at rest. Velocities are for the γ ray of 77.3 keV. The splitting has the sign of eQVzz, for the ground level's tabulated quadrupole moment Q of +547 mb (Stone, IAEA, INDC(NDS)-0833, 2021).", "At Au the isomer shift comes out as +4.68 mm/s.", "By Löwdin's projections in the DFT code, Au's d orbitals hold 9.56 electrons, and dxy + dx²−y² − (dxz + dyz)/2 − dz² is +0.08, with z along the axis of Vzz. These counts move charge from anions to cations, so they compare only between sites with like neighbours, and to about 0.03 electron. A positive imbalance makes Vzz more positive, but uneven p orbitals, which aren't counted, often outweigh it.", "The isomer shift is against a source in Pt, from the density at the nucleus by a straight line that is fitted to the measured shifts of 12 sites. It misses those by nearly a fifth of their range, so the shift isn't given as a value."]}, "run_times": {"this_property": ["r²SCAN single point with electric field gradients (4 atoms, 16,250 k-points): 4.9 min on 4 vCPUs (Intel Xeon).", "r²SCAN single point with electric field gradients on a coarser k-mesh as a check (4 atoms, 6,084 k-points): 2.0 min on 4 vCPUs (Intel Xeon).", "r²SCAN single point (4 atoms, 3,388 k-points): 41 s on 4 vCPUs (AMD EPYC).", "Together these used 30 vCPU-minutes."]}}